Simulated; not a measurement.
{"series": "Crystals of M(C8H13O3)4 (C8H13O3 is CC([O-])=CC(=O)OC(C)(C)C)", "what_changes": "the metal M, or the crystal's form", "about": "These values are gathered from the members' own records, and the series may have further members that aren't given here. A pair of members is compared in the methods that have both. The methods disagree on it if two put it in opposite orders, each by more than any stated margin, and it's otherwise too close to tell if one is within that margin. Signs are counted likewise. A percentage is null where the mean size is within the margin. Agreement between methods doesn't show that they're right.", "quantities": [{"quantity": "the static energy of sublimation, in kJ/mol", "methods_and_checks": ["Plane-wave PAW DFT in VASP 6.6.1, at 520 eV, without spin–orbit coupling. rev-vdW-DF2 relaxed the crystal, with its cell and in its starting symmetry unless a mode at Γ proved clearly unstable, and the free molecule. r²SCAN-D4, r²SCAN+rVV10 and, in all but the dearest crystals, PBE0-D4 are single points on those structures. The compound is taken to stay this crystal and to evaporate whole: melting, other crystal forms, the loss of a ligand and decomposition weren't calculated, so a value doesn't show that it can be sublimed. In a check against measurements, rev-vdW-DF2 met our marks for enthalpies and temperatures, but missed our mark for changes between like compounds. They're mostly halides, carbonyls, cyclopentadienyls and β-diketonates, with no amide or alkoxide. Some vibrations, single points and gases' shapes were redone after its first scores. On 69 measured crystals the enthalpy's mean error was 13% in rev-vdW-DF2, 13% in r²SCAN-D4, 19% in r²SCAN+rVV10 and 11% in PBE0-D4, with biases of +8%, +3%, +17% and +3%. Part of that is the measurements', as two of one compound differ by 13% on average, in the 39 that have several. In rev-vdW-DF2 the change between 92 like pairs was off by 14 kJ/mol (81% of its mean size), with the right sign in 40 of the 53 changes of 10 kJ/mol or more. On 29, the kelvins at which a measured pressure is reached were off by 8%, 12%, 8% and 12%, in that order of methods, and the pressures by a mean 1.0, 1.6, 1.0 and 1.7 powers of ten. For the 16 metal-organics, hypothetical packings included, log10 of the calculated pressure over the measured one averaged +1.2, +1.9, +0.1 and +2.4, and 9 M(acac)3's entropies of sublimation were 12 to 20% too high, which r²SCAN+rVV10's high enthalpies offset. Hypothetical packings were off by 24% in 25 enthalpies and 15% in 6 temperatures, in rev-vdW-DF2. The worst temperature, ZrBr4's, was off by -44%."], "members": [{"member": "Zr(C8H13O3)4 in I4_1/a, COD 2201852", "note": "Free Zr(C8H13O3)4 has 3 modes under 15 cm⁻¹ in size. Unless it's only a group's turning, such a mode swings too far in the harmonic model, and each may overstate the pressure two to four times.", "rev-vdW-DF2": 198.4, "r²SCAN-D4": 176.1, "r²SCAN+rVV10": 207.5, "PBE0-D4": 166.9}, {"member": "Hf(C8H13O3)4 in I4_1/a, hypothetical, packed as its analogue in COD 2201852", "note": "Free Hf(C8H13O3)4 has 3 modes under 15 cm⁻¹ in size. Unless it's only a group's turning, such a mode swings too far in the harmonic model, and each may overstate the pressure two to four times.", "rev-vdW-DF2": 197.8, "r²SCAN-D4": 175.1, "r²SCAN+rVV10": 207.1, "PBE0-D4": 165.9}], "agreement": {"margin": 2.0, "all methods": {"on_each_member's_sign": {"agree": 2, "disagree": 0}, "on_each_pair's_order": {"agree": 0, "disagree": 0, "too_close_to_tell": 1}}, "r²SCAN-D4 against rev-vdW-DF2": {"on_each_member's_sign": {"agree": 2, "disagree": 0}, "on_each_pair's_order": {"agree": 0, "disagree": 0, "too_close_to_tell": 1}, "mean_difference": -22.5, "mean_absolute_difference_as_percent_of_the_mean_size": 11.4, "mean_absolute_difference_in_changes_between_members_as_percent_of_their_mean_size": null}, "r²SCAN+rVV10 against rev-vdW-DF2": {"on_each_member's_sign": {"agree": 2, "disagree": 0}, "on_each_pair's_order": {"agree": 0, "disagree": 0, "too_close_to_tell": 1}, "mean_difference": 9.2, "mean_absolute_difference_as_percent_of_the_mean_size": 4.6, "mean_absolute_difference_in_changes_between_members_as_percent_of_their_mean_size": null}, "PBE0-D4 against rev-vdW-DF2": {"on_each_member's_sign": {"agree": 2, "disagree": 0}, "on_each_pair's_order": {"agree": 0, "disagree": 0, "too_close_to_tell": 1}, "mean_difference": -31.7, "mean_absolute_difference_as_percent_of_the_mean_size": 16.0, "mean_absolute_difference_in_changes_between_members_as_percent_of_their_mean_size": null}}}, {"quantity": "the temperature at which the crystal's vapour pressure is 133 Pa, in K", "methods_and_checks": ["Plane-wave PAW DFT in VASP 6.6.1, at 520 eV, without spin–orbit coupling. rev-vdW-DF2 relaxed the crystal, with its cell and in its starting symmetry unless a mode at Γ proved clearly unstable, and the free molecule. r²SCAN-D4, r²SCAN+rVV10 and, in all but the dearest crystals, PBE0-D4 are single points on those structures. The compound is taken to stay this crystal and to evaporate whole: melting, other crystal forms, the loss of a ligand and decomposition weren't calculated, so a value doesn't show that it can be sublimed. Every method shares rev-vdW-DF2's harmonic vibrations. The crystal has no thermal expansion or disorder, which overstates the entropy of sublimation and the pressure. The gas is ideal, with one conformer and any mirror image. Above its melting point the real pressure is the liquid's, which is lower. In a check against measurements, rev-vdW-DF2 met our marks for enthalpies and temperatures, but missed our mark for changes between like compounds. They're mostly halides, carbonyls, cyclopentadienyls and β-diketonates, with no amide or alkoxide. Some vibrations, single points and gases' shapes were redone after its first scores. On 69 measured crystals the enthalpy's mean error was 13% in rev-vdW-DF2, 13% in r²SCAN-D4, 19% in r²SCAN+rVV10 and 11% in PBE0-D4, with biases of +8%, +3%, +17% and +3%. Part of that is the measurements', as two of one compound differ by 13% on average, in the 39 that have several. In rev-vdW-DF2 the change between 92 like pairs was off by 14 kJ/mol (81% of its mean size), with the right sign in 40 of the 53 changes of 10 kJ/mol or more. On 29, the kelvins at which a measured pressure is reached were off by 8%, 12%, 8% and 12%, in that order of methods, and the pressures by a mean 1.0, 1.6, 1.0 and 1.7 powers of ten. For the 16 metal-organics, hypothetical packings included, log10 of the calculated pressure over the measured one averaged +1.2, +1.9, +0.1 and +2.4, and 9 M(acac)3's entropies of sublimation were 12 to 20% too high, which r²SCAN+rVV10's high enthalpies offset. Hypothetical packings were off by 24% in 25 enthalpies and 15% in 6 temperatures, in rev-vdW-DF2. The worst temperature, ZrBr4's, was off by -44%."], "members": [{"member": "Zr(C8H13O3)4 in I4_1/a, COD 2201852", "note": "Free Zr(C8H13O3)4 has 3 modes under 15 cm⁻¹ in size. Unless it's only a group's turning, such a mode swings too far in the harmonic model, and each may overstate the pressure two to four times.", "rev-vdW-DF2": 520.0, "r²SCAN-D4": 459.0, "r²SCAN+rVV10": 545.0, "PBE0-D4": 435.0}, {"member": "Hf(C8H13O3)4 in I4_1/a, hypothetical, packed as its analogue in COD 2201852", "note": "Free Hf(C8H13O3)4 has 3 modes under 15 cm⁻¹ in size. Unless it's only a group's turning, such a mode swings too far in the harmonic model, and each may overstate the pressure two to four times.", "rev-vdW-DF2": 524.0, "r²SCAN-D4": 461.0, "r²SCAN+rVV10": 549.0, "PBE0-D4": 436.0}], "agreement": {"margin": 5.0, "all methods": {"on_each_member's_sign": {"agree": 2, "disagree": 0}, "on_each_pair's_order": {"agree": 0, "disagree": 0, "too_close_to_tell": 1}}, "r²SCAN-D4 against rev-vdW-DF2": {"on_each_member's_sign": {"agree": 2, "disagree": 0}, "on_each_pair's_order": {"agree": 0, "disagree": 0, "too_close_to_tell": 1}, "mean_difference": -62.0, "mean_absolute_difference_as_percent_of_the_mean_size": 11.9, "mean_absolute_difference_in_changes_between_members_as_percent_of_their_mean_size": null}, "r²SCAN+rVV10 against rev-vdW-DF2": {"on_each_member's_sign": {"agree": 2, "disagree": 0}, "on_each_pair's_order": {"agree": 0, "disagree": 0, "too_close_to_tell": 1}, "mean_difference": 25.0, "mean_absolute_difference_as_percent_of_the_mean_size": 4.8, "mean_absolute_difference_in_changes_between_members_as_percent_of_their_mean_size": null}, "PBE0-D4 against rev-vdW-DF2": {"on_each_member's_sign": {"agree": 2, "disagree": 0}, "on_each_pair's_order": {"agree": 0, "disagree": 0, "too_close_to_tell": 1}, "mean_difference": -86.5, "mean_absolute_difference_as_percent_of_the_mean_size": 16.6, "mean_absolute_difference_in_changes_between_members_as_percent_of_their_mean_size": null}}}]}